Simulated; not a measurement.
{"reaction": "ScCp2(OH) → ScCp2 + OH", "what": "Loss of OH from bis(cyclopentadienyl)(hydroxo)scandium as a radical, in the gas", "ligands": {"Cp": "cyclopentadienyl", "OH": "hydroxo"}, "about": "Each species is calculated as one uncharged molecule in vacuum, in its lowest form found, whatever its form in a real solid, liquid or vapour. Molecules are chosen to fill series, and some have never been made.", "series": ["Loss of OH from MCp2(OH) as a radical, in the gas", "Loss of X from ScCp2X as a radical, in the gas", "Loss of OH from Sc(OH)Z2 as a radical, in the gas"], "method": {"program": "The DFT code, in Gaussian basis sets, with all electrons and scalar relativity (X2C).", "structures": "Shapes, conformers and spins were searched with the learned potential OrbMol-v2. The lowest few of each spin were then relaxed in PBE0-D3(BJ), which also gave the harmonic vibrations. That used x2c-TZVPPall on C and H, and the energies' basis on other atoms.", "energies": "Single points on those structures, each with a search for lower electronic states, in x2c-TZVPPall (quadruple zeta from K on) with added diffuse functions, and with no counterpoise correction. Open shells are unrestricted, and so is a singlet where that lowers it. Each species has the spin that is lowest in ωB97M-V, which is the main method. ωB97M(2) is a double hybrid. Its second-order term can fail badly for a partly filled d shell, above all in the first row.", "CCSD(T)": "On restricted Hartree–Fock orbitals, in x2c-TZVPPall, plus MP2's change on going to x2c-QZVPPall with added diffuse functions. Hf to Hg instead have cc-pwCVTZ-PP and cc-pwCVQZ-PP, with core potentials. The valence is correlated, with any shells just under it, and the rest is frozen. It isn't extrapolated to a complete basis.", "thermal_terms": "An ideal gas at 1 bar, of rigid rotors with PBE0-D3(BJ)'s unscaled harmonic vibrations. The entropy of modes under about 100 cm⁻¹ is damped by Grimme's formula. Only one conformer counts, so entropies and free energies of floppy molecules are rough. All the methods share these terms, and the spin–orbit shift.", "charges_and_bond_orders": "Intrinsic charges and spin populations come from the DFT code's own form of intrinsic atomic orbitals, and bond orders are Wiberg–Mayer indices in similar orbitals.", "spin_orbit_coupling": "Only degenerate radicals' first-order lowering is counted, from their PBE0 orbitals, or for a free atom from the DFT code's built-in PBE atom."}, "check_against_measurements": "This reaction counts as unchecked, as the check had too few cases like it. On 30 measured transition metals' bond enthalpies (nearly all to F, Cl or methyl, and none of them to Zr or Hf), ωB97M-V is off by a mean of 18 kJ/mol (4.8%), and passes the marks that were set beforehand.", "check_of_the_search": "Of 139 random reactions that were searched again, with 2.5 times the effort and other random starts, 0 of 263 species and 2 of 32 saddles came out over 4 kJ/mol lower. The largest fall in a barrier was 41 kJ/mol (13%). The reaction enthalpies moved by a mean of 0.1 kJ/mol (0.04%). That leaves out 1 whose repeat hadn't ended.", "products_less_reactants": {"enthalpy_at_298_K_kJ_per_mol": {"ωB97M-V": 481.0, "PBE0-D3(BJ)": 468.8, "r²SCAN-D4": 482.7, "ωB97M(2)": 497.3, "CCSD(T)": 499.0}, "agreement": "The 5 values agree on its sign. They span 30 kJ/mol, or 6% of ωB97M-V's.", "its_parts_kJ_per_mol": {"ωB97M-V electronic energy": 494.7, "spin–orbit shift": -1.4, "PBE0-D3(BJ) zero-point energy": -18.7, "heating to 298 K": 6.4}, "PBE0-D3(BJ)_entropy_at_298_K_J_per_mol_K": 155, "ωB97M-V_Gibbs_energy_at_1_bar_kJ_per_mol": {"298 K": 435, "500 K": 405, "700 K": 375}, "D3(BJ)_dispersion's_part_of_PBE0's_value_kJ_per_mol": 10.3}, "the_broken_bond_in_PBE0-D3(BJ)": {"ligand": "OH", "distances_Å": {"Sc–O": 1.914}, "bond_order": 0.91, "relaxed_force_constant_N_per_m": 253, "ligand's_intrinsic_charge_e": -0.47, "ligand's_Bader_charge_e": -0.7, "electronic_energy_to_part_the_unrelaxed_fragments_kJ_per_mol": 505, "their_relaxation_afterwards_kJ_per_mol": {"the rest": -22, "the ligand": -1}}, "ceilings_on_the_rate": {"method": "A rough ceiling, as no path was searched: the equilibrium constant, times the rate at which the two products would rejoin if every collision of hard spheres 5 Å across did so, and at most kT/h. A barrier to rejoining, a change of spin or the need to line up makes the real rate lower, perhaps by powers of ten. It's the forward rate alone, in the high-pressure limit, so a small molecule at a reactor's pressure can be far slower, and a surface far faster. The rates aren't checked against measurements, and an error of 10 kJ/mol changes one 8-fold at 300 °C. The methods share their entropies, whose error can be tenfold too, and isn't in the spread.", "200 °C": {"log10_of_the_rate_per_s": {"ωB97M-V": -35.1, "PBE0-D3(BJ)": -33.8, "r²SCAN-D4": -35.3, "ωB97M(2)": -36.9, "CCSD(T)": -37.1}, "spread_across_methods_in_powers_of_ten": 3.3, "in_ωB97M-V": {"set_by": "the products' parting", "ΔH_kJ_per_mol": 481, "log10_of_the_prefactor_of_exp(−ΔH/RT)_per_s": 18.0}}, "300 °C": {"log10_of_the_rate_per_s": {"ωB97M-V": -25.9, "PBE0-D3(BJ)": -24.8, "r²SCAN-D4": -26.1, "ωB97M(2)": -27.4, "CCSD(T)": -27.6}, "spread_across_methods_in_powers_of_ten": 2.8, "in_ωB97M-V": {"set_by": "the products' parting", "ΔH_kJ_per_mol": 481, "log10_of_the_prefactor_of_exp(−ΔH/RT)_per_s": 17.8}}, "400 °C": {"log10_of_the_rate_per_s": {"ωB97M-V": -19.5, "PBE0-D3(BJ)": -18.6, "r²SCAN-D4": -19.7, "ωB97M(2)": -20.8, "CCSD(T)": -20.9}, "spread_across_methods_in_powers_of_ten": 2.3, "in_ωB97M-V": {"set_by": "the products' parting", "ΔH_kJ_per_mol": 480, "log10_of_the_prefactor_of_exp(−ΔH/RT)_per_s": 17.7}}}, "species": [{"species": "ScCp2(OH)", "name": "bis(cyclopentadienyl)(hydroxo)scandium", "formula": "C10H11OSc", "spin": "singlet", "starts_relaxed": {"by the learned potential": 32, "by DFT, until clearly higher": 2}, "in_PBE0-D3(BJ)": {"bonds_to_the_centre": [{"ligand": "Cp", "count": 1, "binds": "by 5 of its 5 possible donor atoms", "distances_Å": {"Sc–C": [2.471, 2.477, 2.478, 2.48, 2.492]}, "sum_of_those_bonds'_orders": 0.99, "ligand's_intrinsic_charge_e": -0.45}, {"ligand": "Cp", "count": 1, "binds": "by 5 of its 5 possible donor atoms", "distances_Å": {"Sc–C": [2.467, 2.471, 2.477, 2.478, 2.503]}, "sum_of_those_bonds'_orders": 0.99, "ligand's_intrinsic_charge_e": -0.44}, {"ligand": "OH", "count": 1, "distances_Å": {"Sc–O": 1.914}, "bond_order": 0.91, "relaxed_force_constant_N_per_m": 253, "ligand's_intrinsic_charge_e": -0.47}], "angles_degrees": {"Cp–Sc–Cp": [135], "Cp–Sc–O": [111, 114]}, "centre's_charge_e": {"intrinsic": 1.36, "Bader": 1.91}, "dipole_moment_D": 1.32, "highest_filled_level_eV": -6.33, "orbital_gap_eV": 5.04, "zero_point_energy_kJ_per_mol": 476.2, "entropy_at_298_K_J_per_mol_K": 450, "strongest_harmonic_infrared_bands_[cm⁻¹,km/mol]": [[384, 83], [426, 80], [450, 197], [804, 328], [1041, 67]], "atoms_Å": "Sc 0.000 0.000 0.000; C 1.802 1.254 -1.135; C 0.583 1.760 -1.642; C -0.085 2.419 -0.593; C 0.709 2.308 0.566; C 1.880 1.598 0.228; H 2.543 0.704 -1.695; H 0.228 1.662 -2.657; H -1.046 2.904 -0.657; H 0.469 2.711 1.540; H 2.688 1.353 0.900; C -0.277 -2.452 0.135; C -0.224 -1.980 1.456; C 1.074 -1.464 1.685; C 1.824 -1.637 0.507; C 0.985 -2.226 -0.460; H -1.147 -2.862 -0.353; H -1.043 -1.982 2.159; H 1.435 -1.038 2.610; H 2.852 -1.343 0.359; H 1.267 -2.484 -1.471; O -1.906 0.043 -0.170; H -2.477 0.753 -0.451"}}, {"species": "ScCp2", "name": "bis(cyclopentadienyl)scandium", "formula": "C10H10Sc", "spin": "doublet", "⟨S²⟩_in_ωB97M-V": 0.751, "starts_relaxed": {"by the learned potential": 32, "by DFT, until clearly higher": 2}, "in_PBE0-D3(BJ)": {"bonds_to_the_centre": [{"ligand": "Cp", "count": 2, "binds": "by 5 of its 5 possible donor atoms", "distances_Å": {"Sc–C": [2.399, 2.401, 2.453, 2.457, 2.49]}, "sum_of_those_bonds'_orders": 1.05, "ligand's_intrinsic_charge_e": -0.58}], "angles_degrees": {"Cp–Sc–Cp": [179]}, "centre's_charge_e": {"intrinsic": 1.16, "Bader": 1.52}, "centre's_intrinsic_spin_population": 0.86, "dipole_moment_D": 0.36, "highest_filled_level_eV": -3.63, "orbital_gap_eV": 2.68, "zero_point_energy_kJ_per_mol": 435.0, "entropy_at_298_K_J_per_mol_K": 422, "strongest_harmonic_infrared_bands_[cm⁻¹,km/mol]": [[394, 21], [748, 80], [790, 176], [1004, 65], [1029, 53]], "atoms_Å": "Sc 0.000 0.000 0.000; C -1.691 0.811 1.496; C -2.271 -0.244 0.739; C -1.635 -1.451 1.122; C -0.672 -1.145 2.106; C -0.701 0.245 2.338; H -1.988 1.849 1.474; H -3.087 -0.151 0.038; H -1.858 -2.436 0.740; H -0.018 -1.855 2.593; H -0.088 0.781 3.047; C 0.988 1.532 -1.558; C 2.082 0.999 -0.831; C 2.183 -0.373 -1.136; C 1.160 -0.701 -2.049; C 0.415 0.475 -2.316; H 0.682 2.568 -1.576; H 2.735 1.550 -0.170; H 2.915 -1.058 -0.733; H 0.986 -1.676 -2.480; H -0.405 0.562 -3.012"}}, {"species": "OH", "name": "hydroxyl radical", "formula": "HO", "smiles": "[OH]", "spin": "doublet", "⟨S²⟩_in_ωB97M-V": 0.753}], "run_times": ["search over shapes, conformers and spins, with the learned potential OrbMol-v2, 3 runs (2 to 23 atoms): 14 to 181 s each on 4 vCPUs (AMD EPYC, Intel Xeon).", "PBE0-D3(BJ) relaxations and vibrations, in the DFT code, 2 runs (21 to 23 atoms): 243 to 555 s each on 8 vCPUs (AMD EPYC).", "single points in four functionals, with PBE0's charges and bond orders, in the DFT code, 2 runs (21 to 23 atoms): 173 to 391 s each on 8 vCPUs (AMD EPYC).", "PBE0-D3(BJ) relaxations and vibrations, in the DFT code (2 atoms): 5 s on 4 vCPUs (AMD EPYC).", "single points in four functionals, with PBE0's charges and bond orders, in the DFT code (2 atoms): 8 s on 4 vCPUs (AMD EPYC).", "CCSD(T) in a triple-zeta basis, and MP2 in a quadruple-zeta one, in the DFT code, 2 runs (21 to 23 atoms): 42 to 139 s each on one H200.", "CCSD(T) in a triple-zeta basis, and MP2 in a quadruple-zeta one, in the DFT code (2 atoms): 3 s on 4 vCPUs (AMD EPYC).", "PBE0-D3(BJ) single points of the two unrelaxed fragments, in the DFT code (21 atoms): 33 s on 8 vCPUs (AMD EPYC)."]}